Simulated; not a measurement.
{"formula": "Fe3Cr2V(PO4)6", "space_group": "P1", "property": "orbital make-up of the electronic states", "method": {"name": "r²SCAN+U (U = 2.5 eV on Fe, 1 eV on Cr and 1 eV on V), with Löwdin's projections of the states", "program": "our DFT code", "known_error": "In our tests on eleven compounds of Cr to Ni, VASP's U, which acts on other orbitals than our DFT code's, gave the d states 1 to 9 points more of the valence edge, in one made the lowest empty state another band's, and moved the d states' centre up by up to 0.4 eV and the anion's p down by up to 0.6 in the five where those were compared, while another choice of orbitals often changes a share by 10 to 60% of itself."}, "notes": ["Our DFT code projects the states on free atoms' orbitals, made orthogonal by Löwdin's method, and our own script averages over energy, so counts and shares are approximate.", "A shell's centre is the mean energy of the middle 80% of its filled states, over all its element's atoms, and its marks are the means around their 10% and 90% points. Its count includes its share of the bonds, so a formally empty shell has one too.", "What a shell has below the lowest energy that is counted, as in the 2s bands of N, O and F, is left out, so its count can be short.", "Energies are from the valence-band top, and states are counted down to −12 eV. A shell may have gaps between its marks, so its centre is a mean and needn't be a level. Weight in a distant band can pull a mark far out, and the centre too.", "The U lowers the filled states of the shell that it acts on and raises the empty ones, so these figures depend on its size.", "The shares of the highest filled and the lowest empty state are means over any states that are degenerate with them. Those within 0.3 eV can differ, since a flatter band nearby can outweigh that state.", "The rest of the states lies in shells that aren't named, such as most elements' outer s, or in no orbital, as between the atoms. Most metals' empty p shells aren't projected on, so their neighbours' counts and shares take in part of that weight.", "The remaining notes are on the crystal's structure and ground state.", "In our tests on oxides, the gap in r²SCAN with a U missed measured ones by 0.5 eV on average, and was about as often too wide as too narrow.", "r²SCAN+U can choose the wrong magnetic order, or give one to a crystal that really has none.", "With a U, an order of the d orbitals can distort a crystal far more than it really does."], "caution": "The crystal's structure or ground state is in some doubt; see the notes after the results.", "values": {"filled_shells": {"Fe 3d": {"electrons_per_atom": 5.6, "centre_eV": -7.11, "lower_mark_eV": -9.2, "upper_mark_eV": -3.2}, "Cr 3d": {"electrons_per_atom": 4.0, "centre_eV": -4.01, "lower_mark_eV": -7.4, "upper_mark_eV": -2.2}, "V 3d": {"electrons_per_atom": 3.1, "centre_eV": -2.38, "lower_mark_eV": -7.3, "upper_mark_eV": 0.0}, "P 3p": {"electrons_per_atom": 1.0, "centre_eV": -6.85, "lower_mark_eV": -8.7, "upper_mark_eV": -3.9}, "O 2p": {"electrons_per_atom": 5.1, "centre_eV": -4.63, "lower_mark_eV": -8.5, "upper_mark_eV": -2.1}}, "shares_within_0.3_eV_of_the_valence_band_top_percent": {"V 3d": 72, "O 2p": 21, "Fe 3d": 1, "Cr 3d": 1, "P 3p": 1, "the rest": 3}, "shares_within_0.3_eV_of_the_conduction_band_bottom_percent": {"Cr 3d": 50, "Fe 3d": 24, "O 2p": 14, "P 3p": 1, "V 3d": 1, "the rest": 8}, "shares_of_the_highest_filled_state_percent": {"V 3d": 70, "O 2p": 24, "Fe 3d": 1, "P 3p": 1, "Cr 3d": 1, "the rest": 2}, "shares_of_the_lowest_empty_state_percent": {"Cr 3d": 61, "Fe 3d": 13, "O 2p": 13, "P 3p": 2, "V 3d": 1, "the rest": 10}, "other_spins_edge_below_the_valence_band_top_eV": 1.63, "other_spins_edge_above_the_conduction_band_bottom_eV": 0.01, "top_and_bottom_have_opposite_spins": true}, "structure": {"cell": {"a": 8.287, "b": 8.296, "c": 8.31, "alpha": 61.94, "beta": 62.08, "gamma": 62.04}, "sites": [["Fe", "1a", 0, 0, 0], ["Fe", "1a", 0.2074, 0.2087, 0.2071], ["Fe", "1a", 0.5009, 0.5008, 0.4999], ["Cr", "1a", 0.3533, 0.3544, 0.3531], ["Cr", "1a", 0.8538, 0.8542, 0.8552], ["V", "1a", 0.7093, 0.7133, 0.7129], ["P", "1a", 0.1046, 0.402, 0.8027], ["P", "1a", 0.3046, 0.9029, 0.6038], ["P", "1a", 0.4023, 0.805, 0.1058], ["P", "1a", 0.604, 0.3058, 0.9025], ["P", "1a", 0.8036, 0.105, 0.4015], ["P", "1a", 0.9026, 0.6041, 0.3048], ["O", "1a", 0.0279, 0.2484, 0.846], ["O", "1a", 0.1003, 0.917, 0.7577], ["O", "1a", 0.108, 0.4501, 0.2891], ["O", "1a", 0.1789, 0.3578, 0.9585], ["O", "1a", 0.2481, 0.85, 0.0288], ["O", "1a", 0.2578, 0.4169, 0.5991], ["O", "1a", 0.2919, 0.1072, 0.45], ["O", "1a", 0.3467, 0.748, 0.5296], ["O", "1a", 0.3592, 0.9596, 0.1808], ["O", "1a", 0.4159, 0.6004, 0.2584], ["O", "1a", 0.4502, 0.2913, 0.1068], ["O", "1a", 0.4598, 0.8575, 0.6802], ["O", "1a", 0.5288, 0.3484, 0.7479], ["O", "1a", 0.5995, 0.2582, 0.4164], ["O", "1a", 0.6072, 0.7916, 0.9527], ["O", "1a", 0.6771, 0.4624, 0.8593], ["O", "1a", 0.7485, 0.5289, 0.3447], ["O", "1a", 0.7579, 0.101, 0.9165], ["O", "1a", 0.7892, 0.9502, 0.6066], ["O", "1a", 0.8476, 0.0298, 0.2471], ["O", "1a", 0.8577, 0.6776, 0.4598], ["O", "1a", 0.9174, 0.7582, 0.0994], ["O", "1a", 0.9501, 0.6069, 0.7901], ["O", "1a", 0.9595, 0.1779, 0.3603]], "relaxed_in": "r²SCAN+U (U = 2.5 eV on Fe, 1 eV on Cr and 1 eV on V)", "starting_structure": "a calculated one from the Materials Project"}, "ground_state": {"method": "r²SCAN+U", "program": "our DFT code", "energy_above_hull_meV_per_atom": 46, "magnetic_order": "ferrimagnetic"}, "notes_on_the_results": {"notes": ["The remaining notes are on the crystal's structure and ground state.", "The crystal's structure is within 0.1 Å of space group R3.", "The crystal's relaxation began in space group R3 with 36 atoms in the primitive cell, and didn't keep that symmetry.", "The electrons with a U may settle in several states, and this is the lowest that a search found in this cell."]}, "run_times": {"this_property": ["Our DFT code, r²SCAN+U single point with density of states (36 atoms, 4×4×4 k-mesh, 8×8×8 k-mesh for the density of states, spin-polarised): 11 min on 16 vCPUs (AMD EPYC)."]}}